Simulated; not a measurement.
{"formula": "Ti2Pd", "space_group": "Cmcm", "property": "relaxed structure and formation energy", "method": {"name": "r²SCAN", "program": "dft", "known_error": "On alloys and other crystals with few anions or none in our tests, it missed measured formation enthalpies by 0.05 eV per atom and volumes by 1.5% on average. Its competing phases and elements may have used any of our builds. Put on one zero, their energies agreed within 0.13 meV per atom in nine of ten, but about one magnetic run in fifty ended in another state."}, "notes": ["A learned potential took the relaxation's first steps, and DFT finished it. No distortion of lower symmetry was looked for, except any that an order of spins or orbitals brings, so the crystal may be unstable against one.", "The hull is built from a list of measured and predicted phases of these elements, in the same method. Most of those were relaxed by a learned potential and then loosely by DFT, which in a few left the potential's cell as it was.", "In our tests the cohesive energies of 22 transition metals missed by 0.4 eV per atom on average, and a compound carries its elements' errors in proportion.", "The states at the Fermi level are averaged over about 0.1 eV.", "A label such as Ti1 counts that element's sites, in the structure's order.", "The formation energy is relative to ω-Ti (lower in r²SCAN than its usual form) and fcc Pd (ferromagnetic in r²SCAN, unlike the real metal; the moments lower that metal by about 10 meV per Pd atom).", "r²SCAN can give a metal moments that are too large, or that the real one lacks, and can choose the wrong order."], "structure": {"cell": {"a": 2.84, "b": 14.902, "c": 4.568}, "sites": [["Ti", "4c", 0, 0.1052, 0.25], ["Ti", "4c", 0, 0.7805, 0.25], ["Pd", "4c", 0, 0.4435, 0.25]], "relaxed_in": "r²SCAN", "before_relaxation": {"source": "a calculated one from the Open Quantum Materials Database", "space_group": "Cmcm", "cell": {"a": 2.839, "b": 14.594, "c": 4.611}, "sites": [["Ti", "4c", 0, 0.1069, 0.25], ["Ti", "4c", 0, 0.776, 0.25], ["Pd", "4c", 0, 0.4408, 0.25]]}}, "values": {"formation_energy_eV_per_atom": -0.356, "energy_above_hull_meV_per_atom": 97, "cohesive_energy_eV_per_atom": 4.85, "band_gap_eV": 0.0, "states_at_fermi_level_per_eV_per_atom": 0.8, "unenhanced_sommerfeld_coefficient_mJ_per_K2_per_mol_of_atoms": 1.88, "density_g_per_cm3": 6.95, "volume_Å3_per_atom": 16.11, "magnetic_order": "antiferromagnetic", "kind_of_order_is_decided_in_this_method": true, "net_moment_μB_per_formula_unit": 0.0, "dimensions_of_bonding": 3, "is_polar": false, "nearest_neighbours_Å": {"Ti–Pd": 2.79}, "neighbours": {"Ti1": "6 Pd (4 at 2.79 and 2 at 2.80 Å) and 6 Ti (2 at 2.84, 2 at 2.85 and 2 at 2.97 Å) [anticuboctahedron]", "Ti2": "2 Pd at 2.81 Å and 10 Ti (6 at 2.84, 2 at 2.85 and 2 at 2.97 Å) [anticuboctahedron]", "Pd": "8 Ti (4 at 2.79, 2 at 2.80 and 2 at 2.81 Å) and 4 Pd at 2.84 Å [anticuboctahedron]"}, "lowest_mixture_of_other_formulas": [{"formula": "Ti5Pd3", "space_group": "P4/mmm", "share_of_atoms": 0.667, "formation_energy_eV_per_atom": -0.462, "structure_is_from": "Alexandria"}, {"formula": "Ti3Pd", "space_group": "Pm-3n", "share_of_atoms": 0.333, "formation_energy_eV_per_atom": -0.342, "structure_is_from": "the Materials Project"}], "energy_above_that_mixture_meV_per_atom": 66}, "measured": ["Measured on Ti2Pd (I4/mmm): volume 16.00 Å³/atom (diffraction)."], "notes_on_the_results": {"notes": ["The crystal lies 97 meV per atom above another structure of this formula, a measured one (COD 1522585) in space group I4/mmm. That structure has a formation energy of −0.453 eV per atom and 15.9 Å³ per atom, and is listed with 3 atoms in its primitive cell. On its own mesh of k-points, that structure's gap is zero in r²SCAN."]}, "run_times": {"relaxation_and_ground_state": ["The learned potential PET-MAD, first guess at the structure, which DFT may not use (6 atoms): 13 s on 4 vCPUs (AMD EPYC).", "r²SCAN single point, 9 runs: from 11 s (6 atoms, 135 k-points, spin-polarised) to 48 s (6 atoms, 972 k-points, spin-polarised) on 4 vCPUs (Intel Xeon), summing to 3.8 min.", "r²SCAN single point, 4 runs (spin-polarised): from 13 s (12 atoms, 180 k-points, light settings) to 29 s (24 atoms, 96 k-points, light settings) on 16 vCPUs (Intel Xeon), summing to 81 s.", "r²SCAN relaxation, 2 runs (spin-polarised, 6 steps): 20 s (6 atoms, 400 k-points) and 40 s (12 atoms, 200 k-points) on 16 vCPUs (Intel Xeon).", "r²SCAN single point, 3 runs (12 atoms, spin-polarised, light settings): from 51 s to 76 s (both of those: 200 k-points) on 16 vCPUs (Intel Xeon), summing to 3.0 min.", "r²SCAN single point with band energies (12 atoms, 486 k-points, bands at 246 k-points, spin-polarised): 50 s on 16 vCPUs (Intel Xeon).", "Together these used 1.9 vCPU-hours."]}}